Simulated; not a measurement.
{"formula": "Sc3MgNi4", "space_group": "R-3m", "property": "optical response and colour of a metal", "method": {"name": "r²SCAN", "program": "dft", "known_error": "In our tests on 21 metals, its reflectance near 633 nm missed the measured one by 4 percentage points in the median, but by 19 to 28 in copper, TiN and AuAl₂, and in an earlier test by 38 in VN."}, "notes": ["The spectrum is that of independent particles, without local fields or spin–orbit coupling. The free electrons' damping isn't calculated, but taken as 0.1 eV. The transitions between bands are smeared by 0.1 eV, and their lifetimes, which would smooth peaks and dips, are left out.", "A reflectance is a flat surface's at normal incidence, and the colour is that of its mirror reflection in daylight. They and ε are means over polarisations. The film is free-standing and has that mean ε, and the sunlight is AM1.5G. The sphere is far smaller than the wavelength, and a value for a range is a mean over photon energy. The dip is the lowest clear local minimum from 390 to 750 nm, and its place is only rough.", "The lowest plasmon is taken as the first energy at which ε₁ rises through zero with an ε₂ under 2, or under 5 if that zero is sharp. The strongest peak of energy loss can lie far higher. Over 8 eV ε₁ often grazes zero, so the plasmon can be many eV wide, and another zero could have counted. Its energy hasn't been tested against measurement."], "structure": {"cell": {"a": 4.411, "c": 21.555}, "sites": [["Sc", "3a", 0, 0, 0], ["Sc", "6c", 0, 0, 0.2464], ["Mg", "3b", 0, 0, 0.5], ["Ni", "6c", 0, 0, 0.1225], ["Ni", "6c", 0, 0, 0.3734]], "relaxed_in": "r²SCAN", "starting_structure": "a calculated one from the Alexandria database"}, "values": {"unscreened_plasma_energy_of_free_electrons_eV": 5.58, "least_unscreened_plasma_energy_over_polarisations_eV": 5.51, "polarisation_of_plasmon_and_onset": "none, as they are those of the mean ε", "lowest_plasmon_eV": 13.36, "interband_onset_eV": null, "reflectance_percent": {"450 nm": 37, "550 nm": 38, "633 nm": 48, "650 nm": 50}, "permittivity_at_633_nm": {"ε1": -2.9, "ε2": 7.9}, "dip_in_reflectance": {"wavelength_nm": 480, "reflectance_percent": 36}, "interband_ε2": {"0.5 eV": 74, "0.75 eV": 24, "1 eV": 11, "1.25 eV": 10, "1.5 eV": 7.7, "2 eV": 7.4, "3 eV": 12, "5 eV": 10}, "plasmonic_quality_−ε1/ε2_at_633_nm": 0.37, "colour_CIELAB": {"L*": 69, "a*": 7, "b*": 2, "C*": 7}, "sunlight_absorbed_by_an_opaque_piece_percent": 38, "daylight_through_a_10_nm_film_percent": 46, "width_of_hyperbolic_range_eV": 0.0, "absorption_of_a_small_sphere_in_water_um2_per_um3": {"400 to 700 nm": 22, "700 to 1350 nm": 7.6}, "mean_interband_ε2_from_800_to_2500_nm": 20}, "ground_state": {"method": "r²SCAN", "program": "dft", "energy_above_hull_meV_per_atom": 31, "magnetic_order": "none"}, "notes_on_the_results": {"notes": ["The free electrons' plasma energy is 5.58 eV (5.6 across c and 5.5 along c). The mean ε₁ first rises through zero at 2.20 eV, but with an ε₂ of 8.2 that is too damped to count as a plasmon. The lowest zero that is sharp, or has little loss, is the plasmon at 13.36 eV.", "Up to 8 eV, the mean ε₂ of the transitions between bands has a local peak of 12 at 3.7 eV. It is already over 1 at 0.3 eV, the lowest energy that is looked at, so no onset is given. A clear window, in which it stays under 1 just above the plasmon, is looked for only where the plasmon lies under 5 eV.", "At 633 nm, depending on the polarisation, it reflects 45% across c and 52% along c, a contrast of 7 points.", "Between 0.5 and 5 eV, a small sphere of it in water absorbs with its most prominent peak at 1.99 eV, where its cross-section for each volume is 27 μm² per μm³ and ε is −1.8 + 7.2i for the polarisation that absorbs most. By 5 eV that cross-section has risen further, to 53. The sphere's plasmon needs ε₁ near −3.5 and a small ε₂.", "From 3.89 eV to 4.14 eV, ε₁ is negative for one polarisation and positive for another, and that is the widest of several such stretches. But to count as hyperbolic it has to be larger in size than ε₂ in both, and no such range is 0.05 eV wide. Within that stretch it comes nearest at 4.04 eV, where ε is 0.27 + 11i across c and −2.1 + 11i along c."]}, "run_times": {"this_property": ["r²SCAN single point with independent-particle optics (8 atoms, 500 k-points, 132 bands, k·p interpolation between the k-points): 84 s on 4 vCPUs (AMD EPYC)."]}}